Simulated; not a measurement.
{"formula": "Y6O5F8", "space_group": "C222", "property": "refractive index and optical absorption", "method": {"name": "r²SCAN by independent particles, moved to HSE06's gap, without excitons, local fields, phonons or spin–orbit coupling", "program": "dft", "known_error": "In our tests on 54 crystals with direct gaps over 1.2 eV, it missed the refractive index measured below the gap by 3% on average, while Abbe numbers were about a quarter too high, and absorption near the edge was often only half the measured."}, "notes": ["The onsets share the error of HSE06's gap. In our tests on 19 crystals other than halides to which it gave over 6 eV, HSE06 missed the measured gap, mostly an edge of absorption, by 0.65 eV on average, and was usually too narrow.", "Coordinates of k are in the reciprocal axes of the conventional cell.", "The remaining notes are on the crystal's structure and ground state.", "The gap in r²SCAN is typically 20 to 30% too narrow, by our tests."], "caution": "The crystal's structure or ground state is in some doubt; see the notes after the results.", "values": {"refractive_index_at_long_wavelengths": 1.71, "electronic_permittivity": 2.92, "refractive_index_at_589_nm": 1.72, "refractive_index_at_589_nm_by_polarisation": {"along a": 1.74, "along b": 1.72, "along c": 1.7}, "birefringence_at_long_wavelengths": 0.037, "birefringence_at_589_nm": 0.04, "abbe_number": 62, "onset_of_direct_absorption_at_1_per_μm_eV": 7.08, "onset_above_band_gap_eV": 0.39, "onset_of_direct_absorption_at_10_per_μm_eV": 7.51, "direct_absorption_at_589_nm_per_μm": 0, "efficiency_of_an_ideal_solar_cell_0.5_μm_thick_by_direct_absorption_percent": 0.0}, "structure": {"cell": {"a": 5.457, "b": 17.274, "c": 5.463}, "sites": [["Y", "4k", 0.25, 0.25, 0.7964], ["Y", "8l", 0.2318, 0.0877, 0.213], ["O", "2a", 0, 0, 0], ["O", "4g", 0, 0.1705, 0], ["O", "4g", 0, 0.3396, 0], ["F", "2b", 0, 0.5, 0], ["F", "2d", 0, 0, 0.5], ["F", "4h", 0, 0.1473, 0.5], ["F", "4h", 0, 0.2906, 0.5], ["F", "4h", 0, 0.4315, 0.5]], "relaxed_in": "r²SCAN", "starting_structure": "a calculated one from the Materials Project"}, "ground_state": {"method": "r²SCAN", "program": "dft", "energy_above_hull_meV_per_atom": 77, "magnetic_order": "none"}, "notes_on_the_results": {"notes": ["Every transition is moved up by 1.15 eV, which makes the least direct gap 6.70 eV, as in HSE06. That is also its band gap, to within 0.02 eV.", "The transition across r²SCAN's least direct gap, at the zone-boundary point k = (0, 0, 0.5), is forbidden or nearly so: its Kane energy 2|p|²/m is under 0.01 eV. The first transition at that point whose mean Kane energy is 1 eV or more lies 0.82 eV higher.", "Direct absorption that is under 1 per μm, but can still matter in a thick piece, begins at the least direct gap of 6.70 eV.", "Some polarisation reaches 1 per μm at 6.85 eV, and at 7.72 eV all of them do, a spread of 0.87 eV. By axis, it is first reached at 6.85 eV along a, 7.44 eV along b and 7.72 eV along c.", "Up to 14 eV, the mean ε₂, smoothed by 0.1 eV, has a peak of 5.2 at 11.5 eV.", "The remaining notes are on the crystal's structure and ground state.", "The crystal's relaxation began in space group C2 with 19 atoms in the primitive cell, and ended within 0.03 Å of the higher symmetry of space group C222.", "Another structure of this formula, one from the Materials Project in space group P2_1/c, lies 64 meV per atom below the crystal."]}, "run_times": {"this_property": ["HSE06 single point with band energies (19 atoms, 36 k-points, bands at 3 k-points): 23 s on 16 vCPUs (AMD EPYC).", "r²SCAN single point with independent-particle optics (19 atoms, 75 k-points, 166 bands, k·p interpolation between the k-points): 92 s on 4 vCPUs (AMD EPYC).", "r²SCAN single point with independent-particle optics (19 atoms, 75 k-points, 1 k-point for the optics, 69 empty bands): 35 s on 4 vCPUs (AMD EPYC).", "Together these used 15 vCPU-minutes."]}}